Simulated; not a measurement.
{"formula": "C10H12Ag2N2O6S8", "space_group": "P2_1/c", "property": "effective masses", "method": {"name": "r²SCAN+rVV10 without spin–orbit coupling or phonons, as the bare bands' conductivity masses, averaged over each edge's carriers at 300 K", "program": "The DFT code and BoltzTraP2 26.3.1", "known_error": "We have no test on bands as narrow as its holes', whose masses depend strongly on the functional, and whose real carriers often hop as small polarons, while in our tests the electrons' masses of 12 semiconductors were 8% off HSE06's."}, "notes": ["A carrier's mass is the harmonic mean over directions.", "The distance to the next band is the least at one k-point, among the states within 0.1 eV of the edge.", "Values are capped at 50 mₑ. A heavier mass is only rough, and the interpolation's noise can make it far too light.", "Coordinates of k are in the reciprocal axes of the conventional cell.", "The remaining notes are on the crystal's structure and ground state.", "r²SCAN+rVV10 puts Cu's and Ag's filled d levels too high, so such a compound's gap is typically 0.6 to 1.1 eV too narrow, and can close."], "caution": "The crystal's structure or ground state is in some doubt; see the notes after the results.", "values": {"electron_mass_mₑ": 3.0, "electron_masses_by_direction_mₑ": {"along c": 1.0, "along b": 22, "normal to the bc plane": "over 50"}, "electron_density_of_states_mass_mₑ": 6.6, "effective_density_of_conduction_states_at_300_K_per_cm3": 4.3e+20, "conduction_bottom_at": "near k = (0, 0.33, 0)", "distance_to_the_next_conduction_band_eV": 0.0, "hole_mass_mₑ": 4.3, "hole_masses_by_direction_mₑ": {"along c": 1.7, "along b": 8.0, "normal to the bc plane": "over 50"}, "hole_density_of_states_mass_mₑ": 4.6, "effective_density_of_valence_states_at_300_K_per_cm3": 2.5e+20, "valence_top_at": "zone-boundary point k = (0.5, 0, 0)", "distance_to_the_next_valence_band_eV": 0.0}, "structure": {"cell": {"a": 14.139, "b": 8.97, "c": 7.853, "beta": 93.56}, "sites": [["Ag", "4e", 0.1243, 0.012, 0.4009], ["C", "4e", 0.1279, 0.5618, 0.4677], ["C", "4e", 0.2993, 0.5855, 0.6543], ["C", "4e", 0.3355, 0.2076, 0.5187], ["C", "4e", 0.3476, 0.5223, 0.7906], ["C", "4e", 0.465, 0.5207, 0.5499], ["O", "4e", 0.0229, 0.2372, 0.3206], ["O", "4e", 0.0405, 0.0757, 0.6493], ["O", "4e", 0.1512, 0.2429, 0.6838], ["N", "4e", 0.0716, 0.195, 0.7179], ["H", "4e", 0.0551, 0.6017, 0.4603], ["H", "4e", 0.1613, 0.5939, 0.3521], ["H", "4e", 0.1306, 0.0581, 0.9883], ["H", "4e", 0.3194, 0.2662, 0.1488], ["H", "4e", 0.2926, 0.2227, 0.9306], ["H", "4e", 0.4109, 0.222, 0.5039], ["S", "4e", 0.1838, 0.6536, 0.6534], ["S", "4e", 0.3032, 0.0133, 0.489], ["S", "4e", 0.3628, 0.6164, 0.4723], ["S", "4e", 0.4685, 0.0142, 0.2701]], "relaxed_in": "r²SCAN+rVV10", "starting_structure": "a measured one from the Crystallography Open Database"}, "ground_state": {"method": "r²SCAN+rVV10", "program": "dft", "energy_above_hull_meV_per_atom": 465, "magnetic_order": "none"}, "notes_on_the_results": {"notes": ["The conduction band comes within 0.02 eV of its bottom at the zone-boundary point k = (0.5, 0, 0) too.", "Electrons, whose edge lies at a point near k = (0, 0.33, 0): 1.04 mₑ along c, 21.7 along b and 2300 normal to the bc plane, with a harmonic mean of 2.96. Their band comes within 0.02 eV of that edge at the zone-boundary point k = (0.5, 0, 0), where the gap counts as direct. Their density-of-states mass, with all bands and valleys, is 6.64 mₑ. At the edge's own wavevector, the next band lies 0.03 eV higher. Among the states within 0.1 eV of the edge, that vertical distance falls to zero.", "Holes, whose edge lies at the zone-boundary point k = (0.5, 0, 0): 1.74 mₑ along c, 7.97 along b and 460 normal to the bc plane, with a harmonic mean of 4.26. Their density-of-states mass, with all bands and valleys, is 4.64 mₑ. At the edge's own wavevector, the next band lies 0.15 eV lower. Among the states within 0.1 eV of the edge, that vertical distance falls to zero.", "The remaining notes are on the crystal's structure and ground state.", "Its volume ends 5% smaller than in the measured structure from which it began."]}, "run_times": {"this_property": ["r²SCAN+rVV10 single point with band energies, 6 runs (80 atoms, 12 k-points): from 15 s (bands at 1 k-point) to 2.4 min (bands at 320 k-points) on 16 vCPUs, summing to 8.5 min.", "BoltzTraP2, band interpolation and Boltzmann transport (80 atoms, 6 bands, 428 irreducible k-points): 4 s on 4 vCPUs (Intel Xeon).", "Together these used 2.3 vCPU-hours."]}}